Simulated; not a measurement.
{"formula": "YBiO4", "space_group": "P2_1/c", "property": "electronic permittivity and Born charges", "method": {"name": "HSE06 perturbation theory, with the ions held, on the structure from r²SCAN", "program": "dft", "known_error": "In our tests of HSE06 on 19 crystals without moments, the electronic permittivity was typically 2% from the measured one, and at worst 35% too low."}, "notes": ["The indices and the reflectance, at normal incidence, hold well below the gap and above the vibrations, and the polarisability is by Clausius and Mossotti's relation. A single permittivity is a mean over directions, and the single index and the reflectance follow from the mean electronic permittivity. The principal indices are listed lowest first, and the birefringence is their spread.", "Tensors have x along a and y in the plane of a and b, and a Born tensor is that of the atom at its site's listed position, with a row for each direction of the field. An element's sites are numbered in the structure's order.", "The structure's stability wasn't tested in HSE06.", "The values leave out spin–orbit coupling.", "The remaining notes are on the crystal's structure and ground state.", "The gap in r²SCAN is typically 20 to 30% too narrow, by our tests."], "caution": "Some of these results are doubtful; see the notes after them.", "structure": {"cell": {"a": 7.716, "b": 5.446, "c": 7.712, "beta": 96.36}, "sites": [["Y", "4e", 0.1343, 0.2315, 0.3858], ["Bi", "4e", 0.3389, 0.7275, 0.1795], ["O", "4e", 0.1085, 0.5074, 0.1663], ["O", "4e", 0.1623, 0.0037, 0.112], ["O", "4e", 0.3296, 0.5941, 0.9249], ["O", "4e", 0.419, 0.0986, 0.8215]], "relaxed_in": "r²SCAN", "starting_structure": "a calculated one from the Alexandria database"}, "values": {"electronic_permittivity": 4.85, "refractive_index": 2.2, "principal_refractive_indices": [2.149, 2.201, 2.259], "birefringence": 0.109, "reflectance_below_the_gap": 0.141, "electronic_polarisability_Å3_per_formula_unit": 10.8, "electronic_permittivity_tensor": [[4.8, 0, 0.23], [0, 4.84, 0], [0.23, 0, 4.92]], "born_charges_e": [{"site": "Y", "mean": 4.03, "tensor": [[4.12, 0.45, 0.03], [-0.04, 4.21, 0.14], [0.03, -0.09, 3.76]]}, {"site": "Bi", "mean": 5.11, "tensor": [[4.7, -0.41, 0.16], [0.53, 5.1, -0.38], [0.07, 0.89, 5.52]]}, {"site": "O1", "mean": -2.44, "tensor": [[-2.88, 0.14, -0.23], [-0.02, -2.36, 0.33], [-0.06, 0.29, -2.07]]}, {"site": "O2", "mean": -2.27, "tensor": [[-1.91, 0.27, -0.13], [0.33, -2.41, 0.45], [-0.18, 0.41, -2.5]]}, {"site": "O3", "mean": -2.27, "tensor": [[-1.52, -0.36, 0.23], [-0.37, -2.11, -0.14], [0.1, -0.03, -3.16]]}, {"site": "O4", "mean": -2.16, "tensor": [[-2.52, -0.67, -0.07], [-0.55, -2.43, -0.46], [0.03, -0.44, -1.55]]}]}, "ground_state": {"method": "r²SCAN", "program": "dft", "energy_above_hull_meV_per_atom": 0, "magnetic_order": "none"}, "notes_on_the_results": {"notes": ["Where the gap without exact exchange is narrow or closed, as it is here, HSE06's electronic permittivity can be far off. In our test on PbS, as HSE06 relaxed it, it was 24% too low."]}, "run_times": {"this_property": ["HSE06 single point (24 atoms, 24 k-points): 36 s on 16 vCPUs (Intel Xeon).", "HSE06 DFPT permittivity and Born charges with their ground state (24 atoms, 24 k-points, further k-points of its own for the field's response): 4.2 min on 32 vCPUs (Intel Xeon).", "Together these used 2.4 vCPU-hours."]}}